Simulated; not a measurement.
{"formula": "BaPd2P", "space_group": "I4_1/amd", "property": "relaxed structure and formation energy", "method": {"name": "r²SCAN+rVV10", "program": "dft"}, "notes": ["A learned potential took the relaxation's first steps, and DFT finished it. No distortion of lower symmetry was looked for, except any that an order of spins or orbitals brings, so the crystal may be unstable against one.", "The hull is built from a list of measured and predicted phases of these elements, in the same method. Most of those were relaxed by a learned potential and then loosely by DFT, which in a few left the potential's cell as it was.", "In our tests the cohesive energies of 22 transition metals missed by 0.4 eV per atom on average, and a compound carries its elements' errors in proportion.", "The states at the Fermi level are averaged over about 0.1 eV.", "The formation energy is relative to bcc Ba, fcc Pd (ferromagnetic in r²SCAN+rVV10, unlike the real metal; the moments lower that metal by about 10 meV per Pd atom) and black P (measured enthalpies usually start from red P or else from white P, which lies higher).", "Our list of phases has no other structure of this formula, so none was compared."], "structure": {"origin_choice": 2, "cell": {"a": 5.134, "c": 15.478}, "sites": [["Ba", "4a", 0, 0.75, 0.125], ["Pd", "8d", 0, 0, 0.5], ["P", "4b", 0, 0.25, 0.375]], "relaxed_in": "r²SCAN+rVV10", "before_relaxation": {"source": "a calculated one from the Alexandria database", "space_group": "I4_1/amd", "origin_choice": 2, "cell": {"a": 5.234, "c": 15.511}, "sites": [["Ba", "4a", 0, 0.75, 0.125], ["Pd", "8d", 0, 0, 0.5], ["P", "4b", 0, 0.25, 0.375]]}}, "values": {"formation_energy_eV_per_atom": -0.823, "energy_above_hull_meV_per_atom": 114, "cohesive_energy_eV_per_atom": 4.49, "band_gap_eV": 0.0, "states_at_fermi_level_per_eV_per_atom": 0.3, "unenhanced_sommerfeld_coefficient_mJ_per_K2_per_mol_of_atoms": 0.7, "density_g_per_cm3": 6.21, "volume_Å3_per_atom": 25.5, "magnetic_order": "none", "dimensions_of_bonding": 3, "is_polar": false, "nearest_neighbours_Å": {"Pd–P": 2.32, "Ba–Pd": 3.46}, "neighbours": {"Ba": "8 Pd at 3.46 Å and 4 P at 3.63 Å", "Pd": "2 P at 2.32 Å (180° apart), 2 Pd at 2.57 Å and 4 Ba at 3.46 Å", "P": "4 Pd at 2.32 Å and 4 Ba at 3.63 Å"}, "lowest_mixture_of_other_formulas": [{"formula": "BaPd3P", "space_group": "I4_1md", "share_of_atoms": 0.625, "formation_energy_eV_per_atom": -0.832, "structure_is_from": "OQMD"}, {"formula": "BaPdP", "space_group": "P2_13", "share_of_atoms": 0.375, "formation_energy_eV_per_atom": -1.114, "structure_is_by_analogy": true}], "energy_above_that_mixture_meV_per_atom": 114}, "notes_on_the_results": {"notes": ["Through its 4 P, Ba shares edges with 4 Ba, and corners with 4 Ba (Ba–P–Ba 180°). That count leaves out Pd.", "No lower state came from starting with parallel spins.", "Its electrons could fill whole bands, but these overlap the next by at least 1.10 eV."], "on_the_method": {"known_error": "On compounds with a large volume per atom in our tests, it missed measured formation enthalpies by 0.06 eV per atom and volumes by 1.7% on average. Its competing phases and elements may have used any of our builds. Put on one zero, their energies agreed within 0.13 meV per atom in nine of ten, but about one magnetic run in fifty ended in another state."}}, "run_times": {"relaxation_and_ground_state": ["The learned potential PET-MAD, first guess at the structure, which DFT may not use (8 atoms): 15 s on 4 vCPUs (AMD EPYC).", "r²SCAN+rVV10 single point, 5 runs (8 atoms): from 8 s (147 k-points, light settings) to 15 s (512 k-points) on 4 vCPUs (AMD EPYC), summing to 58 s.", "r²SCAN+rVV10 relaxation (8 atoms, 200 k-points, 4 steps): 8 s on 16 vCPUs (AMD EPYC).", "r²SCAN+rVV10 single point with band energies (8 atoms, 243 k-points, bands at 111 k-points): 7 s on 16 vCPUs (AMD EPYC).", "Together these used 8.9 vCPU-minutes."]}}